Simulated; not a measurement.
{"formula": "BiSbTe3", "space_group": "R3m", "property": "point defect", "of": {"defect": "interstitial Te"}, "method": {"name": "HSE06 supercell at one k-point, with the atoms held where r²SCAN+rVV10 left them after a search in PBEsol, and corrected for its size", "program": "VASP 6.6.1, with our DFT code for the band gap and the permittivities, and pydefect 0.10.1 for the correction", "known_error": "This sort of defect wasn't checked systematically, but donors' levels deeper than 0.1 eV were 0.3 eV from measured ones on average, and anion vacancies' 0.5 eV."}, "notes": ["Charges from 0 to −2 were calculated, in a supercell of 50 atoms whose images lie 11.5 Å apart. There, at one mean-value k-point, away from Γ, VASP relaxed nine defect structures with PBEsol, and then, with r²SCAN+rVV10, the best at each charge that the defect held. A relaxation stops, often at its first step in the second functional, once it is predicted to gain under 4 meV more in the first or 8 meV in the second, and that gain is counted. One that runs out of steps may have up to 50 meV left. The size correction (after Kumagai and Oba) uses a static permittivity of 23 to 150 by axis, from our DFT code's perturbation theory with r²SCAN. That functional gives this crystal a direct gap of only 0.51 eV, so the permittivity is a rough one, from a coarse k-mesh that avoids the points of high symmetry.", "Only its likeliest places were calculated, so a lower one may have been missed. Only the nearest neighbours are listed, so longer bonds may be left out.", "The remaining notes are on the crystal's structure and ground state.", "Without spin–orbit coupling, the gap in r²SCAN+rVV10 of a compound of Pb, Bi or Po can be far wider than the real one, as it is in PbTe and Bi₂Te₃.", "With spin–orbit coupling a gap in r²SCAN+rVV10 is usually too narrow, so it needn't be nearer the real one than the gap without."], "caution": "Some of these results are doubtful; see the notes after them.", "values": {"host_band_gap_eV": 0.64, "stable_charges": [0], "further_charges_may_be_stable": true, "transition_levels": []}, "structure": {"cell": {"a": 4.338, "c": 31.251}, "sites": [["Bi", "3a", 0, 0, 0], ["Sb", "3a", 0, 0, 0.2046], ["Te", "3a", 0, 0, 0.3893], ["Te", "3a", 0, 0, 0.6006], ["Te", "3a", 0, 0, 0.8181]], "relaxed_in": "r²SCAN+rVV10", "starting_structure": "a calculated one from the Materials Project"}, "ground_state": {"method": "r²SCAN+rVV10", "program": "our DFT code", "energy_above_hull_meV_per_atom": 2, "magnetic_order": "none"}, "notes_on_the_results": {"notes": ["VASP then ran HSE06 on three of the defect's structures and on the perfect cell, with the atoms held. Those are the states that were stable in r²SCAN or might become so, and the hybrid hasn't tested any other charge. The valence-band top is the perfect cell's highest level, moved by r²SCAN's step from its k-point to the true top, and the gap of 0.6 eV is HSE06's by our DFT code. Spin–orbit coupling is left out, and may narrow that gap by up to about 1 eV.", "The defect is neutral at every Fermi level, with no level found in the gap. No positive state was found to be stable in the gap. No negative state was found to be stable in the gap (though the crossing (0/−2) lies only 0.12 eV inside the conduction band).", "Counting from the valence-band top, the study from r²SCAN+rVV10's energies, in the same gap, has no level in the gap.", "At a charge of 0, it has 3 Te at 2.74 to 3.24 Å and 1 Sb at 2.81 Å, and one Te atom has moved 1.1 Å away from it.", "No run was made at a positive charge, since the search stops where PBEsol shows no level of the defect's own for more holes, so such a state isn't ruled out. Not every starting structure settled in the search for a distortion that traps a hole at a charge of −2, so a lower state at a charge of −1 may have been missed."]}, "run_times": {"this_property": ["Our DFT code, r²SCAN single point, 2 runs (5 atoms): 9 s (64 k-points) and 10 s (338 k-points) on 4 vCPUs.", "Our DFT code, r²SCAN single point with band energies, 4 runs (5 atoms): from 8 s (144 k-points, bands at 14 k-points) to 15 s (144 k-points, bands at 88 k-points) on 4 vCPUs, summing to 39 s.", "Our DFT code, HSE06 single point with band energies (5 atoms, 100 k-points, bands at 9 k-points): 97 s on 16 vCPUs (AMD EPYC).", "Our DFT code, r²SCAN DFPT permittivity and Born charges with their ground state (5 atoms, 50 k-points): 2.5 min on 4 vCPUs (AMD EPYC).", "Our DFT code, r²SCAN DFPT Γ-point phonons with their ground state (5 atoms, 50 k-points): 6.8 min on 4 vCPUs (Intel Xeon 6975P-C).", "pydefect, finite-size charge corrections, 8 runs: 2 s each on 4 vCPUs (Intel Xeon), summing to 16 s.", "Its runs, timed or not, include those on the perfect crystal, and the semilocal search for the defect's structures."]}}